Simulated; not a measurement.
{"formula": "Sc3Mg4Al", "space_group": "Immm", "property": "surface energy and work function", "of": {"face": "(0 1 3)", "termination": "half a plane of Al, with Mg at 0.45 Å beneath it as cut"}, "method": {"name": "r²SCAN on a slab", "program": "dft", "known_error": "In our r²SCAN tests, work functions were 0.2 eV too low on average and up to 0.7 (37 faces of 16 crystals), and five elements' mean surface energies within 21% of measurement; compounds' are untested."}, "notes": ["The surface stress is rough: in our test on one face of a metal, it went from 0.8 to 1.9 N/m with the mesh and the thickness.", "The cut leaves half of one plane on each side, and a face that ends in a whole plane can have very different values.", "The cut breaks 18.2 Mg–Mg (3.03 to 3.44 Å), 9.1 Sc–Al (2.89 to 3.05 Å), 9.1 Sc–Mg (3.07 Å) and 4.6 Sc–Sc (3.39 Å) bonds per nm², for the two new faces together.", "The slab is bare and stoichiometric. A learned potential (PET-OMat) chose its cut and starting positions, from which r²SCAN relaxed it. A reconstruction may have been missed, and no other thickness was tried."], "structure": {"cell": {"a": 3.511, "b": 4.993, "c": 20.055}, "sites": [["Sc", "2a", 0, 0, 0], ["Sc", "4j", 0.5, 0, 0.3854], ["Mg", "4i", 0, 0, 0.2524], ["Mg", "4j", 0.5, 0, 0.1295], ["Al", "2c", 0.5, 0.5, 0]], "relaxed_in": "r²SCAN", "starting_structure": "a calculated one from the Alexandria database", "slab": {"atoms": 48, "thickness_A": 12.0, "surface_cell": {"a": 3.51, "b": 25.03, "gamma": 90.0}}}, "values": {"surface_energy_J_per_m2": 1.13, "work_function_eV": 3.47, "tensile_surface_stress_averaged_over_directions_N_per_m": 1.5, "outer_atoms_move_out_from_slab_middle_A": {"Al": -0.43}}, "ground_state": {"method": "r²SCAN", "program": "dft", "energy_above_hull_meV_per_atom": 29, "magnetic_order": "none"}, "notes_on_the_results": {"notes": ["Another cut of this face gives 1.19 J/m², as the mean of its two sides."]}, "run_times": {"this_property": ["The learned potential PET-OMat, first guess at the structure, which DFT may not use (8 atoms): 10 s on 4 vCPUs (AMD EPYC).", "The learned potential PET-OMat, screening and relaxations of candidate slabs, 3 runs (at most 112 atoms): from 32 s (1 face) to 3.6 min (14 faces) on 16 vCPUs, summing to 4.8 min.", "r²SCAN relaxation in a fixed cell, 2 runs (cell with vacuum): 61 s (16 atoms, 88 k-points, 3 steps) and 2.8 min (24 atoms, 44 k-points, 4 steps) on 4 vCPUs.", "r²SCAN relaxation in a fixed cell, 4 runs (cell with vacuum): from 1.8 min (48 atoms, 22 k-points, 5 steps) to 3.5 min (48 atoms, 22 k-points, 4 steps) on 16 vCPUs (Intel Xeon), summing to 11 min.", "r²SCAN single point, 4 runs: from 95 s (8 atoms, 1,344 k-points) to 3.6 min (24 atoms, 96 k-points, cell with vacuum) on 4 vCPUs, summing to 8.7 min.", "r²SCAN single point, 7 runs: from 33 s (8 atoms, 1,360 k-points) to 2.1 min (48 atoms, 48 k-points, cell with vacuum) on 16 vCPUs, summing to 7.7 min.", "Together these used 7.2 vCPU-hours.", "These runs were for 6 cuts of its faces together."]}}